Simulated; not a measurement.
{"formula": "La3CBi", "space_group": "Pm-3m", "property": "relaxed structure and formation energy", "method": {"name": "r²SCAN+rVV10", "program": "our DFT code"}, "notes": ["A learned potential took the relaxation's first steps, and DFT finished it. No distortion of lower symmetry was looked for, except any that an order of spins or orbitals brings, so the crystal may be unstable against one.", "The values with spin–orbit coupling rest on a further run, with no atom moved. All the others leave it out. In our tests on six compounds, our DFT code and VASP differed by 0.01 eV per atom on average in the coupling's effect on the formation energy.", "The hull is built from a list of measured and predicted phases of these elements, in the same method. Most of those were relaxed by a learned potential and then loosely by DFT, which in a few left the potential's cell as it was.", "Without spin–orbit coupling, which lowers free atoms of Tl, Pb, Bi and Po, the cohesive energy is too high.", "The states at the Fermi level are averaged over about 0.1 eV."], "structure": {"cell": {"a": 5.2}, "sites": [["La", "3c", 0, 0.5, 0.5], ["C", "1b", 0.5, 0.5, 0.5], ["Bi", "1a", 0, 0, 0]], "relaxed_in": "r²SCAN+rVV10", "before_relaxation": {"source": "a calculated one from the Alexandria database", "space_group": "Pm-3m", "cell": {"a": 5.224}, "sites": [["La", "3c", 0, 0.5, 0.5], ["C", "1b", 0.5, 0.5, 0.5], ["Bi", "1a", 0, 0, 0]]}}, "values": {"formation_energy_eV_per_atom": -0.655, "energy_above_hull_meV_per_atom": 18, "cohesive_energy_eV_per_atom": 5.24, "band_gap_eV": 0.0, "states_at_fermi_level_per_eV_per_atom": 0.73, "unenhanced_sommerfeld_coefficient_mJ_per_K2_per_mol_of_atoms": 1.72, "density_g_per_cm3": 7.53, "volume_Å3_per_atom": 28.11, "magnetic_order": "none", "formation_energy_with_spin_orbit_eV_per_atom": -0.642, "band_gap_with_spin_orbit_eV": 0.0, "states_at_fermi_level_with_spin_orbit_per_eV_per_atom": 0.73, "dimensions_of_bonding": 3, "is_polar": false, "nearest_neighbours_Å": {"La–C": 2.6, "La–Bi": 3.68}, "neighbours": {"La": "2 C at 2.60 Å (180° apart), 8 La at 3.68 Å and 4 Bi at 3.68 Å", "C": "6 La at 2.60 Å [CLa₆ octahedron]", "Bi": "12 La at 3.68 Å [cuboctahedron]"}, "lowest_mixture_of_other_formulas": [{"formula": "La2Bi", "space_group": "I4/mmm", "share_of_atoms": 0.6, "formation_energy_eV_per_atom": -0.93, "structure_is_from": "the Materials Project"}, {"formula": "La4C5", "space_group": "Pbam", "share_of_atoms": 0.3, "formation_energy_eV_per_atom": -0.309, "structure_is_by_analogy": true}, {"formula": "La2C", "space_group": "R-3m", "share_of_atoms": 0.1, "formation_energy_eV_per_atom": -0.22, "structure_is_by_analogy": true}], "energy_above_that_mixture_meV_per_atom": 17}, "notes_on_the_results": {"notes": ["The formation energy is relative to double hcp La, graphite and rhombohedral Bi.", "The crystal lies 18 meV per atom above another structure of this formula, one built by analogy with a form of La₃HgC, in space group Pnma. That structure has a formation energy of −0.674 eV per atom and 28.2 Å³ per atom, and is listed with 20 atoms in its primitive cell. On its own mesh of k-points, that structure's gap is zero in r²SCAN+rVV10.", "No lower state came from starting with parallel or opposed spins. The first, coarse run had moments, which died in the relaxation."], "on_the_method": {"known_error": "On compounds with a large volume per atom in our tests, it missed measured formation enthalpies by 0.06 eV per atom and volumes by 1.7% on average. Its competing phases and elements may have used any of our builds. Put on one zero, their energies agreed within 0.13 meV per atom in nine of ten, but about one magnetic run in fifty ended in another state."}}, "run_times": {"relaxation_and_ground_state": ["The learned potential PET-MAD, first guess at the structure, which DFT may not use (5 atoms): 12 s on 4 vCPUs (AMD EPYC).", "Our DFT code, r²SCAN+rVV10 single point, 10 runs: from 5 s (5 atoms, 256 k-points, light settings) to 19 s (10 atoms, 128 k-points, spin-polarised, light settings) on 4 vCPUs, summing to 1.9 min.", "Our DFT code, r²SCAN+rVV10 relaxation, 2 runs (5 atoms, 256 k-points, spin-polarised, 3 steps): 12 to 18 s each on 4 vCPUs.", "Our DFT code, r²SCAN+rVV10 single point with band energies (5 atoms, 500 k-points, bands at 78 k-points): 8 s on 4 vCPUs (Intel Xeon).", "Our DFT code, r²SCAN+rVV10 single point with density of states (5 atoms, 128 k-points, 1,024-point k-mesh for the density of states): 7 s on 4 vCPUs (Intel Xeon).", "Our DFT code, r²SCAN+rVV10+SOC single point with density of states (5 atoms, 128 k-points, 1,024-point k-mesh for the density of states): 6 s on 16 vCPUs (AMD EPYC).", "Together these used 13 vCPU-minutes."]}}